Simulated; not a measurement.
{"formula": "Sc2MgZn3", "space_group": "P-3m1", "property": "electric field gradients and quadrupole couplings", "method": {"name": "r²SCAN", "program": "dft", "known_error": "In our tests on 74 crystals, 83 quadrupole couplings of various elements lay typically 10% from the measured ones, and within 25% four times in five, though small ones can be far off."}, "notes": ["The gradients are for atoms at rest. Vzz is the tensor's principal value of largest size. A coupling is the size of eQVzz/h, for the isotope's tabulated quadrupole moment Q (Stone, IAEA, INDC(NDS)-0833, 2021). A site's number counts its element's sites in the structure's order."], "caution": "Some of these results are doubtful; see the notes after them.", "values": {"sites": {"Sc": {"Vzz_1e21_V_per_m2": -0.65, "asymmetry": 0.0, "Vzz_axis": "along c (towards a neighbouring Zn)", "isotope": "45Sc", "quadrupole_coupling_size_MHz": 3.47, "highest_NQR_line_MHz": 0.744}, "Mg": {"Vzz_1e21_V_per_m2": 0.62, "asymmetry": 0.0, "isotope": "25Mg", "quadrupole_coupling_size_MHz": 2.98, "highest_NQR_line_MHz": 0.895}, "Zn1": {"Vzz_1e21_V_per_m2": 2.13, "asymmetry": 0.0, "isotope": "67Zn", "quadrupole_coupling_size_MHz": 6.28, "highest_NQR_line_MHz": 1.88}, "Zn2": {"Vzz_1e21_V_per_m2": -1.15, "asymmetry": 0.0, "isotope": "67Zn", "quadrupole_coupling_size_MHz": 3.39, "highest_NQR_line_MHz": 1.02}}}, "structure": {"cell": {"a": 4.649, "c": 5.731}, "sites": [["Sc", "2d", "1/3", "2/3", 0.3147], ["Mg", "1a", 0, 0, 0], ["Zn", "1b", 0, 0, 0.5], ["Zn", "2d", "1/3", "2/3", 0.8184]], "relaxed_in": "r²SCAN", "starting_structure": "a guess, made by putting other elements into another crystal's structure, and relaxing or resizing it with learned potentials"}, "ground_state": {"method": "r²SCAN", "program": "dft", "energy_above_hull_meV_per_atom": 8, "magnetic_order": "none"}, "notes_on_the_results": {"notes": ["At Mg, Zn1 and Zn2, a coarser mesh of k-points may change the gradient by up to a quarter, or by 0.04 × 10²¹ V/m² where it is small."]}, "run_times": {"this_property": ["r²SCAN single point with electric field gradients (6 atoms, 3,888 k-points): 14 s on 16 vCPUs (AMD EPYC).", "r²SCAN single point with electric field gradients (6 atoms, 2,112 k-points): 20 s on 4 vCPUs (AMD EPYC).", "Together these used 5.1 vCPU-minutes."]}}